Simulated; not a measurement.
{"formula": "CoV2S4", "space_group": "C2/m", "property": "magnetic moments under pressure", "method": {"name": "r²SCAN, from cells of slightly less and more volume with the shape and atoms relaxed, at 0 K", "program": "dft", "known_error": "In our tests of r²SCAN on three strongly magnetic metals, the net moment's fall with pressure was within 12% of the measured one in two of them, but three times too small in YFe₂, and in 29 crystals whose d ln m/d ln V was 1 or more, another meta-GGA found no magnetic order in half, and typically differed by a factor of two in the rest."}, "notes": ["The remaining notes are on the crystal's structure and ground state.", "r²SCAN can give a metal moments that are too large, or that the real one lacks, and can choose the wrong order."], "caution": "The crystal's structure or ground state is in some doubt; see the notes after the results.", "structure": {"cell": {"a": 12.455, "b": 3.465, "c": 5.883, "beta": 116.81}, "sites": [["Co", "2a", 0, 0, 0], ["V", "4i", 0.2589, 0, 0.2915], ["S", "4i", 0.117, 0, 0.4502], ["S", "4i", 0.3641, 0, 0.0228]], "relaxed_in": "r²SCAN", "starting_structure": "a calculated one from the Materials Project"}, "values": {"log_moment_slope_with_log_volume": 0.81, "hydrostatic_bulk_modulus_GPa": 79.6}, "ground_state": {"method": "r²SCAN", "program": "dft", "energy_above_hull_meV_per_atom": 30, "magnetic_order": "ferrimagnetic"}, "notes_on_the_results": {"notes": ["With 2% less and more volume (steps of 0.02 in ln V), and the shape and atoms relaxed, in the same magnetic order, the pressure changes by +1.64 and −1.54 GPa, which is a bulk modulus of 79.6 GPa. Each 1% of volume changes a by 0.43%, b by 0.29% and c by 0.28%, and the angles too.", "The integral of the spin density's size, which is 0.95 μB per atom, changes by −1.71% when squeezed and by +1.53% when stretched, so d ln m/d ln V is 0.81. The net moment doesn't change.", "The remaining notes are on the crystal's structure and ground state.", "The ground state's bands, in r²SCAN, touch or overlap only slightly, and that functional can close a real gap."]}, "run_times": {"this_property": ["r²SCAN relaxation in a fixed cell, 7 runs (7 atoms, 972 k-points, spin-polarised): from 17 s (1 step) to 41 s (5 steps) on 16 vCPUs (AMD EPYC), summing to 3.6 min."]}}